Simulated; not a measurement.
{"formula": "Co2RhIrSe8", "space_group": "P2/m", "property": "relaxed structure and formation energy", "method": {"name": "r²SCAN", "program": "dft", "known_error": "On magnetic metals in our tests, it missed measured formation enthalpies by 0.08 eV per atom and volumes by 2% on average. Its competing phases and elements may have used any of our builds. Put on one zero, their energies agreed within 0.13 meV per atom in nine of ten, but about one magnetic run in fifty ended in another state."}, "notes": ["A learned potential took the relaxation's first steps, and DFT finished it. No distortion of lower symmetry was looked for, except any that an order of spins or orbitals brings, so the crystal may be unstable against one.", "The values with spin–orbit coupling rest on a further run, with no atom moved and the spins started along c. All the others leave it out.", "The hull is built from a list of measured and predicted phases of these elements, in the same method. Most of those were relaxed by a learned potential and then loosely by DFT, which in a few left the potential's cell as it was.", "In our tests the cohesive energies of 22 transition metals missed by 0.4 eV per atom on average, and a compound carries its elements' errors in proportion.", "The states at the Fermi level are averaged over about 0.1 eV.", "A label such as Se1 counts that element's sites, in the structure's order.", "Our list of phases has no other structure of this formula, so none was compared.", "Without a U, r²SCAN can turn an insulating sulfide or selenide with moments into a metal, as r²SCAN did GaV₄S₈ in our tests, though most such metals had no gap in HSE06 either.", "r²SCAN can give a metal moments that are too large, or that the real one lacks, and can choose the wrong order."], "caution": "Some of these results are doubtful; see the notes after them.", "values": {"formation_energy_eV_per_atom": -0.375, "energy_above_hull_meV_per_atom": 26, "cohesive_energy_eV_per_atom": 3.89, "band_gap_eV": 0.0, "states_at_fermi_level_per_eV_per_atom": 0.29, "unenhanced_sommerfeld_coefficient_mJ_per_K2_per_mol_of_atoms": 0.7, "density_g_per_cm3": 7.8, "volume_Å3_per_atom": 18.53, "magnetic_order": "ferromagnetic", "kind_of_order_is_decided_in_this_method": false, "net_moment_μB_per_formula_unit": 3.59, "formation_energy_with_spin_orbit_eV_per_atom": -0.372, "band_gap_with_spin_orbit_eV": 0.0, "states_at_fermi_level_with_spin_orbit_per_eV_per_atom": 0.29, "dimensions_of_bonding": 3, "is_polar": false, "nearest_neighbours_Å": {"Co–Se": 2.45, "Se–Se": 2.47, "Ir–Se": 2.5, "Rh–Se": 2.5}, "neighbours": {"Co": "6 Se (2 at 2.45 and 4 at 2.48 Å) [CoSe₆ octahedron, angles 81 to 99°]", "Rh": "6 Se at 2.50 Å [RhSe₆ octahedron, angles 82 to 98°]", "Ir": "6 Se at 2.50 Å [IrSe₆ octahedron, angles 82 to 98°]", "Se1": "1 Se at 2.47 Å, 2 Co at 2.48 Å and 1 Rh at 2.50 Å", "Se2": "2 Co at 2.48 Å, 1 Se at 2.48 Å and 1 Ir at 2.50 Å", "Se3": "1 Co at 2.45 Å, 1 Ir at 2.50 Å, 1 Rh at 2.50 Å and 1 Se at 2.52 Å"}, "shortest_distances_of_other_pairs_Å": {"Co–Co": 3.76, "Rh–Ir": 3.77}, "lowest_mixture_of_other_formulas": [{"formula": "CoSe2", "space_group": "Pnnm", "share_of_atoms": 0.5, "formation_energy_eV_per_atom": -0.335, "structure_is_from": "the Materials Project"}, {"formula": "IrSe2", "space_group": "Pnma", "share_of_atoms": 0.25, "formation_energy_eV_per_atom": -0.416, "structure_is_from": "the Materials Project"}, {"formula": "RhSe2", "space_group": "Pnma", "share_of_atoms": 0.25, "formation_energy_eV_per_atom": -0.517, "structure_is_from": "the Materials Project"}], "energy_above_that_mixture_meV_per_atom": 26}, "structure": {"cell": {"a": 4.917, "b": 7.532, "c": 6.005, "beta": 90.08}, "sites": [["Co", "2i", 0, 0.2506, 0], ["Rh", "1g", 0.5, 0, 0.5], ["Ir", "1h", 0.5, 0.5, 0.5], ["Se", "2m", 0.2945, 0, 0.8814], ["Se", "2n", 0.2938, 0.5, 0.8803], ["Se", "4o", 0.2037, 0.2506, 0.3725]], "relaxed_in": "r²SCAN", "before_relaxation": {"source": "a calculated one from the Alexandria database", "space_group": "P2/m", "cell": {"a": 4.995, "b": 7.498, "c": 5.933, "beta": 90.1}, "sites": [["Co", "2i", 0, 0.2512, 0], ["Rh", "1g", 0.5, 0, 0.5], ["Ir", "1h", 0.5, 0.5, 0.5], ["Se", "2m", 0.2736, 0, 0.8799], ["Se", "2n", 0.2742, 0.5, 0.879], ["Se", "4o", 0.2095, 0.2505, 0.3619]]}}, "notes_on_the_results": {"notes": ["Through its 6 Se, Co shares edges with 2 Co, and corners with 4 Rh and 4 Ir. Through its 6 Se, Rh shares edges with 2 Ir, and corners with 8 Co. Through its 6 Se, Ir shares edges with 2 Rh, and corners with 8 Co.", "The formation energy is relative to ferromagnetic fcc Co (lower in r²SCAN than its usual form), fcc Rh, fcc Ir and trigonal Se.", "The magnetic order is undecided, since the lowest states are too close to rank with confidence."]}, "run_times": {"relaxation_and_ground_state": ["The learned potential PET-OMat, first guess at the structure, which DFT may not use (12 atoms): 14 s on 4 vCPUs (AMD EPYC).", "r²SCAN single point, 2 runs (12 atoms): 18 s (200 k-points, light settings) and 21 s (54 k-points, spin-polarised) on 4 vCPUs (AMD EPYC).", "r²SCAN single point, 30 runs (spin-polarised): from 12 s (12 atoms, 192 k-points, light settings) to 2.6 min (48 atoms, 96 k-points) on 16 vCPUs, summing to 18 min.", "r²SCAN relaxation, 2 runs (spin-polarised): 38 s (12 atoms, 180 k-points, 7 steps) and 61 s (24 atoms, 90 k-points, 5 steps) on 16 vCPUs (AMD EPYC).", "r²SCAN single point with band energies, 3 runs (12 atoms, 384 k-points, spin-polarised): from 37 s (bands at 15 k-points) to 65 s (bands at 320 k-points) on 16 vCPUs (AMD EPYC), summing to 2.5 min.", "r²SCAN single point with density of states (12 atoms, 90 k-points, 720-point k-mesh for the density of states, spin-polarised): 30 s on 16 vCPUs (Intel Xeon).", "r²SCAN+SOC single point with density of states (12 atoms, 90 k-points, 720-point k-mesh for the density of states): 83 s on 16 vCPUs (AMD EPYC).", "Together these used 6.5 vCPU-hours."]}}